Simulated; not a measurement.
{"material": "amorphous Si₆₉Ca₃₁ oxynitride with 45% N", "nominal_atomic_percent": {"Ca": 13.03, "N": 26.09, "O": 31.89, "Si": 29.0}, "how_its_cells_were_made": "The learned potential PET-MAD-S 1.6 cooled 6 melts of about 100 atoms (starting temperature 3600 to 4100 K) at 80 to 90 K/ps, with its pressure corrected to DFT's, to 45% of their starting temperature, and then to 300 K in a few ps. VASP, in r²SCAN+rVV10 without spin, then relaxed each glass's atoms and volume at 0 K. Springs kept the hot anions from pairing. So fast a quench leaves more disorder than a real glass has, and the composition may really crystallise or unmix.", "cell": "Number 4 of 6. One cell's values scatter about the glass's.", "atoms_in_the_cell": {"Ca": 13, "N": 26, "O": 32, "Si": 29}, "structure": {"method": "A learned potential's quench, last relaxed in r²SCAN+rVV10 by our DFT code.", "cubic_cell_side_angstrom": 10.822, "positions_angstrom": {"Ca": [[7.77, 1.04, 9.51], [5.4, 9.61, 2.47], [7.44, 10.81, 5.24], [9.99, 2.34, 5.19], [9.8, 4.04, 8.11], [4.37, 6.03, 1.33], [6.64, 6.21, 7.37], [3.82, 8.34, 9.54], [3.04, 4.26, 9.12], [8.25, 4.87, 4.28], [0.76, 1.55, 10.75], [1.16, 9.88, 4.56], [0.97, 4.71, 3.0]], "N": [[8.33, 6.35, 10.71], [9.9, 3.34, 10.55], [9.3, 6.42, 7.87], [4.91, 4.3, 7.63], [3.01, 8.15, 7.35], [3.75, 5.82, 5.59], [2.22, 9.03, 2.59], [4.99, 0.27, 6.06], [8.61, 10.6, 7.59], [4.63, 3.87, 0.46], [0.87, 7.01, 6.62], [0.89, 5.12, 9.21], [7.36, 2.87, 1.3], [2.18, 3.76, 6.91], [10.74, 1.64, 7.33], [7.16, 8.65, 6.34], [4.61, 7.54, 3.32], [4.18, 2.92, 5.24], [3.11, 3.04, 2.68], [0.25, 6.0, 0.65], [9.39, 4.58, 2.17], [6.63, 6.38, 4.94], [3.85, 10.09, 0.58], [7.46, 0.38, 2.76], [7.57, 8.13, 9.09], [9.49, 9.82, 1.56]], "O": [[1.3, 7.92, 9.34], [1.69, 3.7, 0.66], [5.48, 2.14, 3.03], [9.71, 1.74, 1.81], [5.5, 7.11, 10.51], [9.92, 8.33, 10.14], [0.87, 2.51, 3.88], [2.98, 0.73, 4.18], [2.46, 1.1, 6.6], [6.76, 3.43, 9.61], [0.48, 9.68, 7.55], [1.84, 2.26, 9.03], [9.21, 7.13, 5.2], [1.7, 0.73, 2.02], [5.11, 4.81, 3.45], [10.03, 0.09, 9.74], [4.06, 0.42, 8.87], [7.9, 2.64, 4.1], [9.2, 7.2, 2.3], [2.9, 6.41, 10.49], [5.69, 1.34, 10.75], [10.08, 4.8, 5.78], [6.2, 1.75, 7.89], [7.6, 3.97, 7.24], [9.87, 0.19, 4.08], [7.75, 8.73, 3.69], [1.1, 9.97, 0.23], [6.18, 10.11, 8.44], [2.44, 6.22, 2.64], [3.15, 1.72, 0.22], [7.13, 8.49, 1.16], [2.31, 7.91, 4.74]], "Si": [[7.09, 2.02, 2.83], [5.03, 6.26, 4.38], [3.73, 1.26, 5.59], [2.11, 1.76, 3.23], [10.23, 0.11, 7.91], [4.22, 0.63, 10.49], [1.33, 6.48, 10.12], [1.6, 2.25, 7.44], [9.45, 6.0, 1.21], [6.28, 3.4, 7.97], [0.37, 4.43, 10.65], [2.89, 7.65, 3.22], [2.32, 10.09, 1.37], [7.02, 7.51, 10.62], [3.71, 4.19, 6.37], [4.52, 3.3, 3.65], [2.61, 7.06, 6.11], [5.24, 0.41, 7.69], [3.24, 3.13, 1.0], [10.13, 6.34, 6.38], [10.33, 9.68, 0.03], [1.34, 8.26, 7.73], [7.51, 9.3, 7.81], [9.07, 3.2, 1.22], [9.02, 7.19, 9.3], [9.17, 0.37, 2.61], [7.66, 7.72, 5.07], [8.43, 8.59, 2.18], [6.04, 3.0, 0.19]]}}, "density": {"method": "The volume that VASP's r²SCAN+rVV10 gave after the learned potential's quench.", "known_error": "It was 4% from the measured density (root mean square) in 45 oxide glasses and dense films.", "g_per_cm3": 2.9}, "thermal_conductivity": {"method": "Calculated by the harmonic theory of Allen and Feldman, in r²SCAN+rVV10 without spin, by our plane-wave PAW DFT code. That relaxed the cell's atoms again at its volume, to 0.003 eV/Å, and found its force constants by perturbation theory, at 500 eV and Γ. They were interpolated to 4×4×4 wavevectors, with the long-ranged forces of the Born charges. A mode's diffusivity sums its couplings to the others by the heat flux, and we gave that sum's delta function a Gaussian's standard deviation of 1.4 meV, which is four spacings of the lower half of the modes. The modes have Bose–Einstein statistics, and the structure is frozen at every temperature. Anharmonicity, the long free paths of sound waves, any electrons' heat and a film's interfaces are left out.", "known_error": "It usually reads low, and it failed its check on films. For about 55 bulk oxide glasses at room temperature, it gave a median 0.8 of the measured value, and 0.65 to 1.1 for eight in ten. About a quarter of those were measured as diffusivities, which we multiplied by our own heat capacities. For 19 oxide and nitride films the median was 0.8 too, but that range was 0.5 to 1.6, and it predicted the changes between one laboratory's films no better than assuming none. In–Zn and In–Ga–Zn oxides read 0.45 to 0.75, and no oxide of Hf or Zr could be checked. Other temperatures are nearly unchecked, and the cold values can be much lower still, as Si₃N₄'s was at 100 K.", "at_300_k_w_per_m_k": 0.991, "along_x_y_and_z_at_300_k_w_per_m_k": [0.999, 0.961, 1.01], "by_temperature_w_per_m_k": {"100 K": 0.453, "150 K": 0.66, "200 K": 0.807, "250 K": 0.912, "300 K": 0.991, "400 K": 1.1, "500 K": 1.16, "600 K": 1.2}}, "dielectric_response": {"method": "Perturbation theory in r²SCAN+rVV10 by our DFT code, on a shifted 2×2×2 mesh, with the ions' part from the harmonic modes at Γ. One soft mode can dominate that part in a cell.", "known_error": "These weren't themselves checked against measurements. In 356 oxide cells both constants were a median 2% above those of a method in VASP, whose static constant erred by about 25% against measured oxides. That one was 1.6 to 1.8 times too high for five of nine films with much La or Zr, and only 0.4 to 0.6 of the four highest measured constants, those of Nb₂O₅, SrTa₂O₆, LaLuO₃ and a bismuth borate.", "electronic_dielectric_constant": 3.27, "static_dielectric_constant": 9.07, "mean_born_charges_e": {"Ca": 2.39, "N": -2.25, "O": -1.98, "Si": 3.13}}, "run_times": ["r²SCAN+rVV10 relaxation, perturbation theory with a field and Allen–Feldman sums in our DFT code (100 atoms): 365 s on 16 vCPUs (AMD EPYC)."]}